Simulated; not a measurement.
{"formula": "CsSCN", "space_group": "Pnma", "property": "phonon spectrum", "method": {"name": "harmonic phonons by finite displacements in r²SCAN+rVV10", "program": "The DFT code for the forces and phonopy 4.13 for the interpolation, with our own scripts for the force constants and sums", "known_error": "In our tests of r²SCAN on insulators without moments, the highest optical frequency at Γ, without any longitudinal shift, was typically 1.3% from the measured one (91 crystals) and the entropy at 298 K 1.2% (62), with nine in ten within about 6 and 4%, but one soft polar mode was 30% too low."}, "notes": ["The force constants are from frozen waves at 8 distinct wavevectors, on a superlattice that is at least 12 Å across.", "The LO–TO splitting is from Born charges and ε∞ found by perturbation theory with r²SCAN.", "The optical frequencies at Γ are without the shift of the longitudinal modes.", "The sums over the modes are given whether or not the crystal survives to each temperature, and leave out anharmonicity and thermal expansion.", "An instability between the calculated wavevectors could be missed, as could a weak one to a uniform strain.", "The Debye temperature is that of a Debye spectrum with the same mean frequency, and can lie far from the usual one, which rests on the sound waves.", "The dispersion's lines are in the reciprocal axes of the conventional cell, and run from Γ up to the wave that doubles the primitive cell. A point with * is interpolated, which is least sure for the lowest branches, and can make a real mode imaginary. At ζ = 0 the longitudinal modes have their shift for that direction.", "Wavevectors q are in the reciprocal axes of the conventional cell.", "The remaining notes are on the crystal's structure and ground state.", "The gap in r²SCAN+rVV10 is typically 20 to 30% too narrow, by our tests."], "values": {"has_imaginary_modes": false, "highest_frequency_cm-1": 2112, "optical_frequencies_at_gamma_cm-1": [35, 43, 44, 44, 44, 50, 52, 59, 61, 77, 83, 83, 86, 89, 89, 96, 98, 100, 100, 101, 102, 137, 140, 141, 142, 147, 153, 157, 158, 491, 492, 492, 493, 505, 505, 507, 507, 792, 792, 793, 794, 2078, 2089, 2091, 2094], "highest_longitudinal_frequency_at_gamma_cm-1": 2112, "frequencies_at_zone_boundary_cm-1": {"q = (0, 0, 1/2)": [21, 21, 34, 34, 41, 41, 45, 45, 52, 52, 56, 56, 80, 80, 87, 87, 90, 90, 95, 95, 101, 101, 105, 105, 138, 138, 142, 142, 146, 146, 169, 169, 491, 491, 492, 492, 505, 505, 507, 507, 792, 792, 794, 794, 2084, 2084, 2102, 2102], "q = (1/2, 0, 0)": [24, 24, 34, 34, 43, 43, 44, 44, 52, 52, 54, 54, 81, 81, 84, 84, 86, 86, 92, 92, 104, 104, 111, 111, 138, 138, 141, 141, 152, 152, 160, 160, 491, 491, 493, 493, 506, 506, 506, 506, 792, 792, 794, 794, 2081, 2081, 2105, 2105], "q = (1/2, 0, 1/2)": [27, 27, 29, 29, 39, 39, 40, 40, 50, 50, 62, 62, 84, 84, 84, 84, 88, 88, 94, 94, 103, 103, 103, 103, 139, 139, 141, 141, 158, 158, 158, 158, 491, 491, 492, 492, 506, 506, 506, 506, 792, 792, 794, 794, 2083, 2083, 2105, 2105], "q = (0, 1/2, 0)": [28, 28, 29, 29, 51, 51, 54, 54, 62, 62, 70, 70, 81, 81, 83, 83, 88, 88, 97, 97, 99, 99, 100, 100, 138, 138, 150, 150, 150, 150, 158, 158, 492, 492, 492, 492, 505, 505, 508, 508, 792, 792, 794, 794, 2086, 2086, 2087, 2087], "q = (1/2, 1/2, 1/2)": [32, 32, 32, 32, 50, 50, 50, 50, 66, 66, 66, 66, 82, 82, 82, 82, 92, 92, 92, 92, 101, 101, 101, 101, 140, 140, 140, 140, 157, 157, 157, 157, 491, 491, 491, 491, 506, 506, 506, 506, 793, 793, 793, 793, 2090, 2090, 2090, 2090], "q = (0, 1/2, 1/2)": [38, 38, 40, 40, 43, 43, 48, 48, 62, 62, 71, 71, 80, 80, 82, 82, 92, 92, 93, 93, 100, 100, 100, 100, 139, 139, 144, 144, 148, 148, 164, 164, 491, 491, 492, 492, 505, 505, 508, 508, 792, 792, 794, 794, 2087, 2087, 2089, 2089], "q = (1/2, 1/2, 0)": [39, 39, 39, 39, 48, 48, 48, 48, 65, 65, 65, 65, 80, 80, 80, 80, 90, 90, 90, 90, 103, 103, 103, 103, 141, 141, 141, 141, 156, 156, 156, 156, 492, 492, 492, 492, 506, 506, 506, 506, 793, 793, 793, 793, 2088, 2088, 2088, 2088]}, "dispersion_cm-1": {"(ζ, 0, 0)": {"ζ = 0": [0, 0, 0, 35, 43, 44, 44, 44, 50, 52, 59, 62, 77, 83, 83, 86, 89, 96, 98, 99, 99, 101, 102, 115, 137, 140, 141, 142, 147, 153, 157, 166, 491, 491, 492, 493, 505, 505, 507, 507, 792, 792, 793, 795, 2078, 2089, 2091, 2112], "ζ = 1/4*": [12, 19, 26, 33, 41, 44, 45, 46, 49, 50, 57, 59, 79, 83, 83, 83, 88, 92, 94, 96, 102, 102, 106, 115, 137, 140, 141, 142, 148, 155, 156, 164, 491, 491, 492, 493, 505, 505, 506, 507, 792, 793, 793, 795, 2079, 2084, 2098, 2110], "ζ = 1/2": [24, 24, 34, 34, 43, 43, 44, 44, 52, 52, 54, 54, 81, 81, 84, 84, 86, 86, 92, 92, 104, 104, 111, 111, 138, 138, 141, 141, 152, 152, 160, 160, 491, 491, 493, 493, 506, 506, 506, 506, 792, 792, 794, 794, 2081, 2081, 2105, 2105]}, "(0, ζ, 0)": {"ζ = 0": [0, 0, 0, 35, 43, 44, 44, 44, 50, 52, 59, 61, 77, 83, 83, 86, 89, 96, 97, 98, 99, 100, 101, 102, 137, 141, 142, 147, 153, 157, 158, 171, 491, 491, 492, 493, 505, 505, 507, 507, 792, 792, 793, 794, 2078, 2089, 2091, 2094], "ζ = 1/4*": [14, 15, 35, 38, 46, 49, 50, 52, 54, 57, 58, 60, 79, 82, 82, 85, 90, 93, 97, 97, 100, 100, 100, 101, 138, 139, 143, 149, 152, 156, 158, 166, 491, 491, 492, 492, 505, 505, 507, 507, 792, 792, 793, 794, 2080, 2088, 2089, 2091], "ζ = 1/2": [28, 28, 29, 29, 51, 51, 54, 54, 62, 62, 70, 70, 81, 81, 83, 83, 88, 88, 97, 97, 99, 99, 100, 100, 138, 138, 150, 150, 150, 150, 158, 158, 492, 492, 492, 492, 505, 505, 508, 508, 792, 792, 794, 794, 2086, 2086, 2087, 2087]}, "(0, 0, ζ)": {"ζ = 0": [0, 0, 0, 35, 43, 44, 44, 44, 50, 52, 59, 61, 77, 83, 83, 86, 89, 89, 98, 99, 100, 101, 101, 116, 137, 140, 141, 142, 153, 157, 158, 161, 491, 492, 492, 493, 505, 505, 507, 507, 792, 793, 793, 794, 2078, 2089, 2094, 2105], "ζ = 1/4*": [10, 18, 30, 32, 44, 45, 45, 47, 48, 48, 52, 62, 78, 82, 84, 87, 89, 89, 97, 99, 100, 101, 102, 112, 137, 140, 141, 142, 149, 150, 164, 167, 491, 492, 492, 493, 505, 505, 507, 507, 792, 792, 794, 794, 2080, 2087, 2097, 2104], "ζ = 1/2": [21, 21, 34, 34, 41, 41, 45, 45, 52, 52, 56, 56, 80, 80, 87, 87, 90, 90, 95, 95, 101, 101, 105, 105, 138, 138, 142, 142, 146, 146, 169, 169, 491, 491, 492, 492, 505, 505, 507, 507, 792, 792, 794, 794, 2084, 2084, 2102, 2102]}}, "density_of_states": {"bin_width_cm-1": 200, "percent_of_modes": [67, 0, 17, 8, 0, 0, 0, 0, 0, 0, 8]}, "mean_frequency_cm-1": 383, "mean_frequency_by_element_cm-1": {"Cs": 57, "C": 750, "N": 518, "S": 205}, "debye_temperature_of_the_mean_frequency_K": 734, "widest_gap_cm-1": 1283, "branch_groups": [{"branches": 12, "range_cm-1": [0, 71], "kinetic_energy_percent": {"Cs": 83}}, {"branches": 12, "range_cm-1": [77, 116], "kinetic_energy_percent": {"S": 71, "Cs": 13}}, {"branches": 8, "range_cm-1": [137, 171], "kinetic_energy_percent": {"N": 72, "C": 18}}, {"branches": 4, "range_cm-1": [491, 493], "kinetic_energy_percent": {"C": 72, "N": 23}}, {"branches": 4, "range_cm-1": [505, 508], "kinetic_energy_percent": {"C": 77, "N": 18}}, {"branches": 4, "range_cm-1": [792, 795], "kinetic_energy_percent": {"S": 43, "N": 38, "C": 19}}, {"branches": 4, "range_cm-1": [2078, 2112], "kinetic_energy_percent": {"C": 61, "N": 39}}], "zero_point_energy_meV_per_atom": 71.2, "vibrational_free_energy_meV_per_atom": {"50 K": 70, "100 K": 64, "200 K": 41, "298 K": 9, "600 K": -124, "1000 K": -355}, "vibrational_entropy_J_per_K_mol_atoms": {"50 K": 7.4, "100 K": 16.0, "200 K": 27.1, "298 K": 34.6, "600 K": 49.3, "1000 K": 61.0}, "isochoric_heat_capacity_J_per_K_mol_atoms": {"50 K": 10.1, "100 K": 14.4, "200 K": 17.8, "298 K": 19.6, "600 K": 22.2, "1000 K": 23.5}, "isochoric_specific_heat_at_298_K_J_per_g_K": 0.411, "mean_on_site_force_constant_N_per_m": {"Cs": 32, "C": 746, "N": 568, "S": 211}, "rms_displacement_along_one_axis_at_298_K_Å": {"Cs": 0.186, "C": 0.175, "N": 0.203, "S": 0.203}, "rms_displacement_along_one_axis_at_0_K_Å": {"Cs": 0.053, "C": 0.072, "N": 0.084, "S": 0.075}, "rms_displacement_by_axis_at_298_K_Å": {"Cs": {"a": 0.202, "b": 0.168, "c": 0.186}, "C": {"a": 0.188, "b": 0.162, "c": 0.174}, "N": {"a": 0.208, "b": 0.206, "c": 0.195}, "S": {"a": 0.199, "b": 0.21, "c": 0.199}}}, "measured": ["Measured: Debye temperature 132 K (from elastic constants, from room-temperature ultrasonic elastic constants)."], "structure": {"cell": {"a": 7.885, "b": 6.186, "c": 8.346}, "sites": [["Cs", "4c", 0.1768, 0.25, 0.1094], ["C", "4c", 0.1697, 0.25, 0.5605], ["N", "4c", 0.2845, 0.25, 0.4698], ["S", "4c", 0.0153, 0.25, 0.6906]], "relaxed_in": "r²SCAN+rVV10", "starting_structure": "a calculated one from the Materials Project"}, "ground_state": {"method": "r²SCAN+rVV10", "program": "dft", "energy_above_hull_meV_per_atom": 9, "magnetic_order": "none"}, "notes_on_the_results": {"notes": ["The zone's boundary is listed only where a wave doubles the cell. The softest mode there has 73% of its kinetic energy on Cs and 13% on S, and moves the atoms mostly along b."]}, "run_times": {"this_property": ["r²SCAN+rVV10 single point (16 atoms, 32 k-points): 19 s on 4 vCPUs (AMD EPYC).", "r²SCAN+rVV10 single point, 65 runs: from 6 s (16 atoms, 32 k-points) to 31 s (32 atoms, 16 k-points) on 16 vCPUs, summing to 14 min.", "r²SCAN DFPT permittivity and Born charges with their ground state (16 atoms, 24 k-points, further k-points of its own for the field's response): 12 s on 16 vCPUs (AMD EPYC).", "phonopy, phonon spectrum and thermal properties from given force constants (16 atoms): 2 s on 4 vCPUs (AMD EPYC).", "phonopy, phonon density of states from given force constants (16 atoms): 2 s on 4 vCPUs (AMD EPYC).", "phonopy, phonon dispersion from given force constants (16 atoms): 2 s on 4 vCPUs (AMD EPYC).", "Together these used 3.7 vCPU-hours."]}}